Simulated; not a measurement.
{"formula": "Ca(AsF3)(AsF6)2", "space_group": "P2_12_12_1", "property": "orbital make-up of the electronic states", "method": {"name": "r²SCAN, with Löwdin's projections of the states", "program": "our DFT code", "known_error": "In our tests on 61 crystals, our DFT code and VASP agreed within 0.05 eV on a centre and 1 point on a share nine times in ten, but another choice of orbitals often changes a share by 10 to 60% of itself, and typically moves a centre by 0.1 eV, or by 0.3 for an early metal's d and 0.7 for a metal's p."}, "notes": ["Our DFT code projects the states on free atoms' orbitals, made orthogonal by Löwdin's method, and our own script averages over energy, so counts and shares are approximate.", "A shell's centre is the mean energy of the middle 80% of its filled states, over all its element's atoms, and its marks are the means around their 10% and 90% points. Its count includes its share of the bonds, so a formally empty shell has one too.", "What a shell has below the lowest energy that is counted, as in the 2s bands of N, O and F, is left out, so its count can be short.", "Energies are from the valence-band top, and states are counted down to −12 eV, or −17 for As 4s. A shell may have gaps between its marks, so its centre is a mean and needn't be a level. Weight in a distant band can pull a mark far out, and the centre too.", "The shares of the highest filled and the lowest empty state are means over any states that are degenerate with them. Those within 0.3 eV can differ, since a flatter band nearby can outweigh that state.", "The rest of the states lies in shells that aren't named, such as most elements' outer s, or in no orbital, as between the atoms. Most metals' empty p shells aren't projected on, so their neighbours' counts and shares take in part of that weight.", "The empty d shell of Ca is projected on for the shares, and not for the counts.", "The d shell of Ca is wide enough to take in part of the neighbours' states, so its weight in the filled states can be too high.", "The remaining notes are on the crystal's structure and ground state.", "The gap of a halide in r²SCAN is typically 25 to 35% too narrow, by our tests."], "caution": "The crystal's structure or ground state is in some doubt; see the notes after the results.", "structure": {"cell": {"a": 9.866, "b": 10.415, "c": 11.074}, "sites": [["Ca", "4a", 0.0014, 0.1338, 0.369], ["As", "4a", 0.0347, 0.2595, 0.0185], ["As", "4a", 0.2462, 0.5587, 0.8482], ["As", "4a", 0.2431, 0.0631, 0.6499], ["F", "4a", 0.0217, 0.708, 0.3377], ["F", "4a", 0.0175, 0.9172, 0.4469], ["F", "4a", 0.1394, 0.144, 0.5445], ["F", "4a", 0.1644, 0.4127, 0.8573], ["F", "4a", 0.1527, 0.6197, 0.9714], ["F", "4a", 0.1272, 0.6162, 0.751], ["F", "4a", 0.1241, 0.947, 0.6731], ["F", "4a", 0.1465, 0.0146, 0.2519], ["F", "4a", 0.1812, 0.1558, 0.7644], ["F", "4a", 0.1296, 0.8193, 0.1268], ["F", "4a", 0.1674, 0.2928, 0.3374], ["F", "4a", 0.1566, 0.5003, 0.2263], ["F", "4a", 0.1312, 0.4911, 0.4475], ["F", "4a", 0.1847, 0.0215, 0.0323], ["F", "4a", 0.1975, 0.2827, 0.0679]], "relaxed_in": "r²SCAN", "starting_structure": "a calculated one from the Materials Project"}, "values": {"filled_shells": {"As 4s": {"electrons_per_atom": 0.9, "centre_eV": -7.16, "lower_mark_eV": -9.1, "upper_mark_eV": 0.0}, "As 4p": {"electrons_per_atom": 1.0, "centre_eV": -4.39, "lower_mark_eV": -5.6, "upper_mark_eV": -0.6}, "F 2p": {"electrons_per_atom": 5.6, "centre_eV": -2.36, "lower_mark_eV": -5.3, "upper_mark_eV": -0.8}}, "shares_within_0.3_eV_of_the_valence_band_top_percent": {"F 2p": 52, "As 4s": 27, "As 4p": 18, "Ca 3d": 1, "the rest": 2}, "shares_within_0.3_eV_of_the_conduction_band_bottom_percent": {"As 4s": 40, "F 2p": 34, "As 4p": 9, "Ca 3d": 3, "the rest": 14}, "shares_of_the_highest_filled_state_percent": {"F 2p": 50, "As 4s": 28, "As 4p": 19, "Ca 3d": 1, "the rest": 2}, "shares_of_the_lowest_empty_state_percent": {"As 4s": 40, "F 2p": 33, "As 4p": 5, "Ca 3d": 2, "the rest": 20}}, "ground_state": {"method": "r²SCAN", "program": "our DFT code", "energy_above_hull_meV_per_atom": 0, "magnetic_order": "none"}, "notes_on_the_results": {"notes": ["The remaining notes are on the crystal's structure and ground state.", "The crystal's relaxation moved far from the starting structure."]}, "run_times": {"this_property": ["Our DFT code, r²SCAN single point with density of states, 2 runs (76 atoms, 3×3×3 k-mesh, 180-point k-mesh for the density of states): 21 to 24 min each on 16 vCPUs (Intel Xeon).", "Of these, the runs added for the analysis of the shells (methods run: r²SCAN) used 5.6 vCPU-hours.", "Of these, the runs added for the analysis of the band edges (methods run: r²SCAN) used 6.3 vCPU-hours.", "A calculation may also rest on runs that weren't added for it."]}}